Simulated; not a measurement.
{"formula": "CuMn3Cr8S16", "space_group": "R3m", "property": "orbital make-up of the electronic states", "method": {"name": "r²SCAN, with Löwdin's projections of the states", "program": "our DFT code", "known_error": "In our tests on 61 crystals, our DFT code and VASP agreed within 0.05 eV on a centre and 1 point on a share nine times in ten, but another choice of orbitals often changes a share by 10 to 60% of itself, and typically moves a centre by 0.1 eV, or by 0.3 for an early metal's d and 0.7 for a metal's p."}, "notes": ["Our DFT code projects the states on free atoms' orbitals, made orthogonal by Löwdin's method, and our own script averages over energy, so counts and shares are approximate.", "A shell's centre is the mean energy of the middle 80% of its filled states, over all its element's atoms, and its marks are the means around their 10% and 90% points. Its count includes its share of the bonds, so a formally empty shell has one too.", "Energies are from the Fermi level, and states are counted down to −12 eV, or −17 for Cr 3d and S 3p. A shell may have gaps between its marks, so its centre is a mean and needn't be a level. Weight in a distant band can pull a mark far out, and the centre too.", "Densities of states are of both spins, and are converged to about 5%, except beside narrow peaks and in dips. Those at the Fermi level are averaged over about 0.1 eV, so beside a steep edge they take in its tail.", "The rest of the states lies in shells that aren't named, such as most elements' outer s, or in no orbital, as between the atoms. Most metals' empty p shells aren't projected on, so their neighbours' counts and shares take in part of that weight.", "The remaining notes are on the crystal's structure and ground state.", "Without a U, r²SCAN can turn an insulating sulfide or selenide with moments into a metal, as r²SCAN did GaV₄S₈ in our tests, though most such metals had no gap in HSE06 either.", "r²SCAN can give a metal moments that are too large, or that the real one lacks, and can choose the wrong order."], "caution": "The crystal's structure or ground state is in some doubt; see the notes after the results.", "values": {"filled_shells": {"Cu 3d": {"electrons_per_atom": 9.6, "centre_eV": -1.92, "lower_mark_eV": -3.7, "upper_mark_eV": -0.7}, "Mn 3d": {"electrons_per_atom": 5.2, "centre_eV": -3.23, "lower_mark_eV": -4.8, "upper_mark_eV": -1.5}, "Cr 3d": {"electrons_per_atom": 4.7, "centre_eV": -2.39, "lower_mark_eV": -5.6, "upper_mark_eV": -0.9}, "S 3p": {"electrons_per_atom": 4.8, "centre_eV": -3.37, "lower_mark_eV": -5.3, "upper_mark_eV": -1.2}}, "states_at_the_fermi_level_per_eV_per_atom": 0.24, "mean_states_per_eV_per_atom_in_ranges_from_the_fermi_level": {"−1.5 to 0 eV": 0.66, "−0.3 to 0 eV": 0.3, "0 to 0.3 eV": 0.12, "0 to 1.5 eV": 0.058}, "shares_at_the_fermi_level_percent": {"S 3p": 61, "Cr 3d": 18, "Cu 3d": 10, "Mn 3d": 7, "the rest": 3}, "states_at_the_fermi_level_per_eV_per_atom_of_its_element": {"Cu 3d": 0.71, "Mn 3d": 0.16, "Cr 3d": 0.15, "S 3p": 0.26}}, "structure": {"cell": {"a": 7.116, "c": 34.762}, "sites": [["Cu", "3a", 0, 0, 0.0001], ["Mn", "3a", 0, 0, 0.1248], ["Mn", "3a", 0, 0, 0.4997], ["Mn", "3a", 0, 0, 0.6247], ["Cr", "3a", 0, 0, 0.3141], ["Cr", "3a", 0, 0, 0.8121], ["Cr", "9b", 0.1655, 0.8345, 0.3943], ["Cr", "9b", 0.1654, 0.8346, 0.8969], ["S", "3a", 0, 0, 0.1933], ["S", "3a", 0, 0, 0.4314], ["S", "3a", 0, 0, 0.6922], ["S", "3a", 0, 0, 0.9339], ["S", "9b", 0.1524, 0.8476, 0.7685], ["S", "9b", 0.1523, 0.8477, 0.2696], ["S", "9b", 0.1768, 0.8232, 0.0219], ["S", "9b", 0.1811, 0.8189, 0.5229]], "relaxed_in": "r²SCAN", "starting_structure": "a calculated one from the Materials Project"}, "ground_state": {"method": "r²SCAN", "program": "our DFT code", "energy_above_hull_meV_per_atom": 5, "magnetic_order": "ferromagnetic", "kind_of_order_is_decided_in_this_method": false}, "notes_on_the_results": {"notes": ["Within 1.5 eV of the Fermi level the density of states, per eV and atom and averaged over about 0.1 eV, is highest (1.35) at −1.40 eV. Unaveraged, it is under 0.002, as in a gap or a very light band, from about +0.23 to +1.18 eV.", "The remaining notes are on the crystal's structure and ground state.", "The magnetic order is undecided, since the lowest states are too close to rank with confidence.", "The Mn ions lie on a symmetry axis and, by a rough count from the net moment, may have their d level partly filled, and no run started from a Jahn–Teller distortion that alternates from ion to ion. So r²SCAN could have missed a gap that needs such a distortion, or an order of the orbitals or charges.", "The ground state's Fermi level lies about 0.2 eV below a gap of about 1.0 eV, with 1 hole between them for every 28 atoms."]}, "run_times": {"this_property": ["Our DFT code, r²SCAN single point with density of states (28 atoms, 6×6×6 k-mesh, 11×11×11 k-mesh for the density of states, spin-polarised): 9.6 min on 16 vCPUs (AMD EPYC)."]}}